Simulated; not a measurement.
{"what": "The least recoil energy that knocks WF₂ off a surface, as in sputtering and in the ion step of plasma atomic layer etching", "surface": "bare W(110), then modified (added F: 4 in the cell, or 4.7 per nm²)", "kick": "It's given to the group WF₂, led by its W, with ligands that it shared with its neighbours, along the outward normal. All its atoms get the same velocity, whereas a real collision usually hits one. Of a recoil of the W alone, only 83% would be the motion of the group as a whole, so its threshold could be quite different.", "series": "Other records change the material, its ending, the modifier, its coverage, the kicked atoms or the angle.", "method": "Born–Oppenheimer molecular dynamics in plane-wave PAW DFT, with r²SCAN in VASP, a cutoff of 400 eV and no dipole correction. It has a shifted 2×2 mesh, Gaussian smearing of 0.2 eV, whose free energy it follows, and the PAW files F and W.", "search": "The kicked atoms are given one common velocity, and the rest start still, at 0 K. Velocity Verlet moves them on VASP's forces, with no thermostat and a time step that keeps each move under about 0.1 Å. As bonds stretch, the electrons are solved again from spin-polarised starts, and a lower state is taken. A trial near the threshold then goes back to about where that state became the lower. The energy that it still gains is added to the outward motion of the kicked atoms and their ligands. A trial ends once the leading atom has turned back, or has come clear, with whatever it carries, by 2.5 Å more than the covalent radii's sum and at least 4 Å, or by 0.8 Å less once it's over the whole slab and pulled by under 0.2 eV/Å. One that does neither in 1.6 ps or 700 steps, or that nears the slab's next image, counts as not leaving. One that is clear counts as leaving if it has energy to spare. That is its kinetic energy along the normal, less the binding that remains and the numerical drift of the total energy, of which a hot molecule, or one with atoms that weren't kicked, is charged only its rise's share. The binding comes from the slab and the fragment calculated apart, each neutral and as it stands. Kicks are tried until one that takes it off and one that doesn't lie within 6%. That assumes that a stronger kick never does less, which can fail where the atom runs into others or can take them with it. Where that seemed likely, a weaker kick was tried too.", "limits": "This is one site and one direction, and counts only the first flight. What leaves is taken to be neutral, and the electrons stay in their lowest state that was found. Their total spin is free to change, which a real flight may be too quick for, and would then cost more. There are no vibrations, which would spread the threshold, and no spin–orbit coupling, which would lower it for a heavy open-shell atom. It isn't the ion energy at which sputtering begins, since an ion passes on only part of its energy, and that has to be turned outwards.", "check_against_measurements": "Three thresholds in r²SCAN were checked against electron-beam damage. A threshold's largest part is the energy to free an atom, which was checked by 24 elements' cohesive energies, without zero-point or spin–orbit terms. In r²SCAN those are a mean of 0.36 eV (6%) off, and the differences between elements 0.51 eV (25%), of which 94% have the right sign. The three thresholds meet the marks that were set beforehand, but those differences miss theirs, of 20%, so a comparison between elemental solids is rough. W's own cohesive energy is 8.06 eV, 9.4% under the measured one (Kittel, 2005). Its bonds to other elements weren't checked.", "slab": "W₆₀F₄, over 85 Å². The slab was cut from the bulk crystal, with 5 atomic layers. The lowest 2 are held at the bulk's places. The modified layer is the lowest, in r²SCAN+rVV10 in our DFT code, of those that learned potentials proposed after 7,363 trial structures. A plasma leaves a layer that is less ordered, and often thicker. Its lattice is r²SCAN+rVV10's, from our DFT code. Its free atoms were relaxed in r²SCAN in VASP, to a largest force of 0.04 eV/Å.", "threshold_in_r²SCAN": {"eV": 11.0, "between_eV": [10.72, 11.31], "found": "as the middle of those two kicks, to within 2.7%", "the_W_leaves_just_above_it_as": "WF₂", "ratio_to_the_frozen_removal_energy": 0.85}, "the_kicked_atoms": {"about": "In r²SCAN, before the kick. Bonds are judged by distance, up to 1.25 times the covalent radii's sum, but none is counted between a compound's cations, and only one for an H on a non-metal. Bader's charges scatter by about 0.1 e between like atoms.", "kicked_mass_Da": 221.8, "depth_of_the_W_under_the_highest_atom_Å": 1.52, "bonds_to_the_rest_Å": {"W–W": [2.6, 2.64, 2.68, 2.74, 2.85, 2.99, 3.08, 3.2, 3.22, 3.24], "F–W": [2.1, 2.1, 2.24]}, "bonds_within_the_group_Å": {"W–F": [2.13, 2.48]}, "Bader_charges_e": {"the_kicked_W": 0.32, "the_whole_group": -1.07, "mean_of_the_atoms_that_hold_it": {"W": 0.13}}}, "frozen_removal_energy": {"about": "The energy to take the kicked atoms far away with every atom frozen, theirs and the slab's, as single points on the r²SCAN structure. The slab and the free atoms are each neutral, and each the lowest that a few starting spins led to. The other methods start from r²SCAN's electronic states, and only rVV10 has long-range dispersion. Nothing relaxes, so it's more than a desorption energy.", "eV": {"r²SCAN": 13.01, "r²SCAN+rVV10": 13.54, "PBEsol": 13.88, "RPBE": 11.19}, "the_methods": "agree that it costs energy", "spread_eV": 2.7, "spread_%_of_r²SCAN's": 20.8, "moments_in_r²SCAN_μB": {"free WF₂": 4, "the slab that is left": 0.0}}, "trials_in_r²SCAN": [{"kick_eV": 10.72, "outcome": "the W turned back", "after_fs": 479, "steps_calculated": 157, "highest_rise_of_the_group's_centre_Å": 3.62, "gained_by_changes_of_spin_state_eV": 0.06, "drift_of_the_total_energy_%_of_the_kick": 0.2}, {"kick_eV": 11.31, "outcome": "WF₂ leaves", "after_fs": 345, "steps_calculated": 118, "highest_rise_of_the_group's_centre_Å": 4.33, "kinetic_energy_along_the_normal_eV": 0.36, "binding_that_remains_eV": 0.12, "spare_eV": 0.23, "gained_by_changes_of_spin_state_eV": 0.03, "drift_of_the_total_energy_%_of_the_kick": 0.2}, {"kick_eV": 11.98, "outcome": "WF₂ leaves", "after_fs": 296, "steps_calculated": 104, "highest_rise_of_the_group's_centre_Å": 4.55, "kinetic_energy_along_the_normal_eV": 0.94, "binding_that_remains_eV": 0.1, "spare_eV": 0.85, "gained_by_changes_of_spin_state_eV": 0.01, "drift_of_the_total_energy_%_of_the_kick": -0.2}, {"kick_eV": 18.51, "outcome": "WF₂ leaves", "after_fs": 172, "steps_calculated": 75, "highest_rise_of_the_group's_centre_Å": 5.02, "kinetic_energy_along_the_normal_eV": 6.96, "binding_that_remains_eV": 0.09, "spare_eV": 6.84, "gained_by_changes_of_spin_state_eV": 0.01, "drift_of_the_total_energy_%_of_the_kick": 0.2}], "the_slowest_flight_that_left": {"about": "In r²SCAN, after the kick of 11.31 eV. The rise, the kinetic energy and the pull are along the normal, for the centre of mass of the kicked atoms with any ligands that hung on them, less any that have broken away. Their moment is that within the PAW spheres, which hold only part of it.", "columns": ["fs", "rise_Å", "kinetic_energy_eV", "the_cell's_potential_energy_eV", "pull_back_eV_per_Å", "moment_μB"], "rows": [[16.76, 0.51, 9.56, 1.57, 5.21, 0.0], [38.14, 1.08, 6.71, 3.65, 4.65, 0.0], [58.65, 1.53, 4.94, 4.95, 3.47, 1.74], [83.68, 2.01, 3.53, 6.3, 2.33, 2.35], [114.73, 2.51, 2.44, 7.51, 2.59, 2.93], [155.79, 3.02, 1.29, 8.82, 1.67, 3.03], [211.36, 3.51, 0.61, 9.52, 0.8, 3.23], [289.82, 4.01, 0.41, 9.64, 0.08, 3.29]], "hardest_pull_eV_per_Å": 5.24, "at_a_rise_of_Å": 0.68, "as_WF₂_comes_clear": {"angle_from_the_normal_deg": 25, "kinetic_energy_of_its_sideways_motion_eV": 0.08, "kinetic_energy_of_its_rotation_and_vibration_eV": 0.39, "kinetic_energy_of_the_slab_eV": 0.93, "largest_move_of_an_atom_of_the_slab_Å": 0.45}}, "tests_of_the_method": {"The frozen removal energy in r²SCAN on a shifted 4×4 mesh": {"eV": 13.04, "difference_eV": 0.03, "difference_%": 0.2}}, "structure": {"about": "In Å, with atoms counted from 0.", "cell": [[10.485, 0.0, 0.0], [-3.813, 8.088, 0.0], [0.0, 0.0, 24.5]], "symbols": ["W", "W", "W", "W", "W", "W", "W", "W", "W", "W", "W", "W", "W", "W", "W", "W", "W", "W", "W", "W", "W", "W", "W", "W", "W", "W", "W", "W", "W", "W", "W", "W", "W", "W", "W", "W", "W", "W", "W", "W", "W", "W", "W", "W", "W", "W", "W", "W", "W", "W", "W", "W", "W", "W", "W", "W", "W", "W", "W", "W", "F", "F", "F", "F"], "positions": [[-0.477, 4.718, 2.0], [0.0, 7.414, 2.0], [1.43, 0.674, 2.0], [1.906, 3.37, 2.0], [2.383, 6.066, 2.0], [4.289, 2.022, 2.0], [4.766, 4.718, 2.0], [5.242, 7.414, 2.0], [6.672, 0.674, 2.0], [7.149, 3.37, 2.0], [-2.86, 6.066, 2.0], [-0.953, 2.022, 2.0], [0.953, 5.392, 4.235], [5.242, 0.0, 4.235], [2.86, 1.348, 4.235], [3.336, 4.044, 4.235], [3.813, 6.74, 4.235], [5.719, 2.696, 4.235], [6.196, 5.392, 4.235], [0.0, 0.0, 4.235], [8.102, 1.348, 4.235], [-1.906, 4.044, 4.235], [-1.43, 6.74, 4.235], [0.477, 2.696, 4.235], [2.392, 6.064, 6.458], [6.666, 0.677, 6.458], [4.289, 2.026, 6.474], [4.765, 4.714, 6.478], [5.25, 7.412, 6.468], [7.152, 3.374, 6.466], [-2.867, 6.068, 6.468], [1.431, 0.678, 6.478], [-0.956, 2.018, 6.466], [-0.47, 4.715, 6.458], [-0.009, 7.416, 6.458], [1.906, 3.366, 6.474], [3.821, 6.733, 8.686], [8.106, 1.333, 8.684], [5.716, 2.706, 8.73], [6.184, 5.398, 8.729], [0.012, -0.005, 8.729], [-1.911, 4.059, 8.684], [-1.438, 6.747, 8.687], [2.861, 1.346, 8.746], [0.48, 2.686, 8.73], [0.956, 5.401, 8.674], [5.239, -0.009, 8.674], [3.335, 4.046, 8.746], [5.225, 7.391, 10.868], [-1.059, 2.088, 10.835], [7.254, 3.304, 10.834], [-2.842, 6.09, 10.868], [1.527, 0.583, 10.938], [-0.431, 4.707, 10.811], [-0.006, 7.429, 10.827], [4.412, 1.97, 10.879], [1.783, 3.422, 10.879], [2.389, 6.052, 10.827], [6.627, 0.685, 10.811], [4.668, 4.81, 10.937], [9.97, 0.717, 12.334], [11.015, 11.442, 12.453], [6.712, 4.676, 12.333], [1.853, 2.04, 12.453]], "held_atoms": [0, 1, 2, 3, 4, 5, 6, 7, 8, 9, 10, 11, 12, 13, 14, 15, 16, 17, 18, 19, 20, 21, 22, 23], "kicked_atoms": [52, 63, 60], "direction_of_the_kick": [0, 0, 1], "moves_of_over_0.2_Å_by_the_end_of_the_trial_at_11.31_eV": {"W 50": [0.0, -0.01, 0.21], "W 51": [-0.09, -0.2, -0.01], "W 52": [-0.22, 0.89, 4.67], "W 54": [0.15, 0.0, -0.13], "F 60": [1.96, 2.36, 2.4], "F 61": [0.26, 0.04, 0.07], "F 62": [0.36, -0.02, 0.28], "F 63": [-0.07, -2.45, 3.02]}}, "run_times": ["r²SCAN relaxation in VASP (64 atoms): 1,545 s on 32 vCPUs (AMD EPYC).", "single point in VASP (r²SCAN), 7 runs (61 to 64 atoms): 215 to 925 s each on 32 vCPUs (AMD EPYC, Intel Xeon).", "single points of a free atom or molecule in VASP, in several spin states (r²SCAN), 4 runs (3 atoms): 347 to 582 s each on 16 vCPUs (AMD EPYC).", "a leg of a r²SCAN trajectory in VASP, 12 runs (64 atoms): 2,127 to 9,312 s each on 32 vCPUs (AMD EPYC, Intel Xeon).", "single points in VASP (r²SCAN, r²SCAN+rVV10, PBEsol, RPBE), 2 runs (61 to 64 atoms): 349 to 426 s each on 32 vCPUs (AMD EPYC, Intel Xeon).", "single points of a free atom or molecule in VASP, in several spin states (r²SCAN, r²SCAN+rVV10, PBEsol, RPBE) (3 atoms): 664 s on 16 vCPUs (AMD EPYC).", "r²SCAN single point in VASP, with Bader's charges by critic2 (64 atoms): 350 s on 32 vCPUs (AMD EPYC)."]}